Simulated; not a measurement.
{"material": "amorphous Ge₂₃Sb₂₂Se₅₅", "family": "infrared chalcogenide glasses", "design": {"base": "Se", "second": "Sb", "second_percent": 22, "third": "Ge", "third_percent": 23, "fourth": null, "fourth_percent": 0}, "nominal_atomic_percent": {"Ge": 23.0, "Sb": 22.0, "Se": 55.0}, "method": "A learned potential (a NEP) cooled 6 melts of about 100 atoms (starting temperature 1200 K) at 0.7 K/ps, under 0.3 GPa, and another, PET-MAD, annealed them. r²SCAN+rVV10 then relaxed each glass's atoms and volume at 0 K. The melts were cooled under a load, which was chosen to bring six trial glasses near their measured densities. So fast a quench leaves more disorder than a real glass has, and the composition may really crystallise or unmix. The cells were relaxed in r²SCAN+rVV10 at one k-point, without spin, first by VASP and then more tightly by our DFT code, which moved a cell's atoms by up to 0.58 Å. The density, the neighbours, the spectrum and HSE06's levels are our DFT code's, of the cells as it left them. The moduli, the formation energy and any dielectric constant are VASP's, of the cells as VASP had left them. A cell counts as relaxed if no force is over 0.15 eV/Å. A learned potential proposes how the ions follow a strain or a field, and directions in which it slides are pinned. That can leave one cell's modulus a fifth too high. The moduli are Voigt's averages, an upper bound. Neighbours are counted within 0.4 Å of the sum of their covalent radii but not across four-membered rings, and their means are over the atoms. The mean bond length averages each kind of bond's median. The formation energy is from the elements' crystals and molecules, whose runs had their own cutoff and k-meshes, with no correction. The electrons' responses are plain r²SCAN's. The spectrum is our DFT code's, of independent electrons on a 2×2×2 mesh, with the empty bands raised by HSE06's shift. Tauc's line is fitted where α is 100,000 to 400,000 per cm. The index is at 1550 nm, from that spectrum alone. The index leaves out the defects' absorption, below the Tauc gap or under 0.25 eV in r²SCAN. From that cut up to the foot of the range of Tauc's fit, or to 0.2 eV above the cut if that is higher, ε₂ is capped by a curve of Tauc's form, (1 − cut/E)², which is scaled to meet the spectrum there, so that ε₂ falls to zero with no step. That shape is a choice. The index's standard error holds the cut and the cap still. A nearly gapless cell's index can be a fifth from the others'. In plain r²SCAN the mean gap of the cells is 0.80 eV at Γ, but 0.64 eV on the spectrum's mesh, so a gap at Γ can overstate a cell's band gap.", "check_against_measurements": {"summary": "Against measurements on chalcogenide films and glasses, this method's mean error, and its root-mean-square error in a change, were: density 3% low and 4% (32 cases, and 1 with no value); Young's modulus 14% low and 20% (32 cases); index 7% high and 11% (18 cases); dielectric constant κ 4% high and 24% (8 cases, and 2 with no value); Tauc gap 22% low and 29% (27 cases). Over amorphous materials of all sorts, they were 1% high and 2% for 50 bond lengths, and 1% high and 13% for 53 coordination numbers. Between like materials the Tauc gap did no better than predicting no change. There were too few cases to judge dielectric constant κ. No formation energy or thermal conductivity was compared. The check didn't have the cap on the spectrum, or our DFT code's relaxation, spectra and levels, so the errors with those are untested.", "properties": {"density": {"bar": "met", "least_change_taken_as_resolved": "10%"}, "Young's modulus": {"bar": "missed, with an error in a change of 20%, against a bar of 13% and 44% for predicting no change", "least_change_taken_as_resolved": "22%"}, "refractive index": {"bar": "missed, with an error in a change of 11%, against a bar of 3.5% and 22% for predicting no change", "least_change_taken_as_resolved": "13%"}, "mean bond length": {"bar": "missed, with an error in a change of 2.7% among films, against a bar of 2% and 22% for predicting no change", "least_change_taken_as_resolved": "4%"}, "mean coordination number": {"bar": "missed, with an error in a change of 13% (15% among films), against a bar of 10% and 69% for predicting no change", "least_change_taken_as_resolved": "17%"}}, "failed": {"Tauc gap, between like materials": "an error in a change of 29%, against a bar of 9% and 24% for predicting no change"}}, "density_g_per_cm3": {"mean": 4.952, "standard_error": 0.034, "cells": 6}, "youngs_modulus_gpa": null, "refractive_index": {"mean": 3.273, "standard_error": 0.032, "cells": 6}, "static_dielectric_constant": {"mean": 17.955, "standard_error": 0.908, "cells": 2}, "tauc_gap_ev": {"mean": 1.058, "standard_error": 0.055, "cells": 6}, "mean_coordination": {"mean": 2.76, "standard_error": 0.014, "cells": 6}, "mean_bond_length_angstrom": {"mean": 2.538, "standard_error": 0.005, "cells": 6}, "formation_energy_ev_per_atom": {"mean": -0.153, "standard_error": 0.001, "cells": 6}, "reuss_lower_bound_on_youngs_modulus_gpa": null, "neighbours": {"Ge": {"Ge": {"number": 0.232, "median_distance_angstrom": 2.521}, "Sb": {"number": 0.319, "median_distance_angstrom": 2.717}, "Se": {"number": 3.072, "median_distance_angstrom": 2.419}}, "Sb": {"Ge": {"number": 0.333, "median_distance_angstrom": 2.717}, "Sb": {"number": 0.424, "median_distance_angstrom": 2.938}, "Se": {"number": 2.394, "median_distance_angstrom": 2.639}}, "Se": {"Ge": {"number": 1.285, "median_distance_angstrom": 2.419}, "Sb": {"number": 0.958, "median_distance_angstrom": 2.639}}}, "spectrum": {"note": "Near and below the gap it includes the defect states that so fast a quench leaves. There one cell's transition can dominate, and so coarse a mesh can exaggerate it. Points that those lowest transitions dominate are left out.", "photon_energy_ev": [0.1, 1.1, 1.6, 2.1, 2.6, 3.1, 3.6, 4.1], "epsilon_2": [0.0, 1.202, 3.603, 5.876, 8.765, 10.513, 11.515, 11.658]}, "each_cells_hse06_gap_between_levels_at_gamma_ev": [1.045, 1.51, 0.383, 1.207, 1.033, 1.268], "hse06_shift_of_the_spectrum_ev": 0.347, "each_cells_refractive_index": [3.16, 3.212, 3.332, 3.308, 3.369, 3.253], "notes_on_the_results": {"why_null": "Values of youngs_modulus_gpa and reuss_lower_bound_on_youngs_modulus_gpa that aren't known to be sound are left out.", "remarks": ["Cell 2 gave no response to a field. As VASP had left it, its Born charges missed their sum rule by over 0.1 e an atom, as a stalled run's can, and it is left out.", "Cell 3 gave no response to a field. As VASP had left it, its ε∞ was very uneven or far too large, as a level in the gap can make it, and is left out.", "HSE06's highest filled and lowest empty levels at Γ may be a defect's.", "HSE06's shift is how much further apart it puts the six levels on each side of the gap, on average, than r²SCAN does.", "Tauc's line is fitted to the cells' mean r²SCAN spectrum of independent electrons, raised by HSE06's shift, where α is 100,000 to 400,000 cm⁻¹.", "The cells that have a spectrum have a mean density of 4.952 g/cm³.", "The index depends on the place and the shape of its cut. With a linear ramp from 0.2 eV below the cut to 0.2 eV above it, in place of the cap, it would be 3.332."]}, "run_times": ["melt and quench on a learned NEP in LAMMPS, and an anneal on PET-MAD-S 1.6, 6 runs (100 atoms): 1,056 to 1,681 s each on 4 vCPUs (AMD EPYC).", "r²SCAN+rVV10 relaxation in our DFT code, 6 runs (100 atoms): 71 to 185 s each on 8 vCPUs (AMD EPYC).", "r²SCAN optical spectrum and HSE06 levels in our DFT code, 6 runs (100 atoms): 118 to 243 s each on 16 vCPUs (AMD EPYC, Intel Xeon)."]}